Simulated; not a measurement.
{"material": "amorphous SiO₂/largely crystalline HfO₂ with an oxide layer of 75% Pr and 25% Zr", "family": "dipole layers between amorphous silica and largely crystalline hafnia", "design": {"dopant": "Zr", "codopant": "Pr", "share": 75}, "added_cations_1e14_per_cm2": {"Pr": 5.44, "Zr": 1.81}, "method": "Learned potentials made this structure. NEP89 quenched the two films, and PET-MAD relaxed them, and then, with every mass set to 25 u, melted the middle of the stack at 5000 K, held it at 3200 K for 4.5 ps, cooled it to 1400 K in 9 ps and then to 100 K, and relaxed it. r²SCAN in our DFT code at 500 eV (PAW, Γ point, dipole correction) then relaxed it for up to 12 steps, towards 0.12 eV/Å. Atoms tagged 0 stayed where the potentials put them, and those tagged 2 moved as one body. The undoped stacks' and crystalline oxides' values were calculated beforehand in our DFT code, with the same PAW files. A threshold shift is the vacuum step of a blank, which is the same stack with a layer of HfO₂, less this stack's. The learned potential is poor for open 4f shells, so it melted La in place of Pr, and only the DFT relaxation tells the two apart. There Pr is trivalent, with its 4f electrons held in the core, so their levels are left out of the gap.", "check_against_measurements": "This method missed its check: for six elements, differences between mean shifts were 0.32 V off, where 0.25 was allowed and predicting no change gives 0.44. That supports a large change's direction, and not its size. The other quantities are unchecked. No measured shift was compared for Pr. No measured shift was compared for Zr.", "limits": "There is no silicon channel, gate metal or fixed charge, and the layer was put at the interface by hand. The potentials have no explicit long-range electrostatics. PET-MAD's energies favour large dipoles more than r²SCAN's do, so it probably exaggerates differences between layers. The slab's free faces can set its gap. The melt's height is fixed by an assumed volume for each oxide, which the added thickness mostly repeats.", "note": "This is one small glass. Its step scatters from glass to glass by 0.6 to 1.2 V, depending on the layer, so only the mean of many is a prediction. A state's shares are as our DFT code divides it among the atoms, and another division would give other shares.", "caution": "Some of these results are doubtful; see the notes after them.", "zero_of_the_shifts": "The blank only adds HfO₂ to HfO₂, which should shift nothing, yet its vacuum step lies 0.26 ± 0.05 V from that of the stack with no layer, for an unknown cause. So the zero of these shifts is unsure by about that much, and those from the blank were mostly more negative than the measured ones.", "threshold_shift_of_all_cells_V": {"mean": -0.411, "standard_error": 0.062, "cells": 128, "mean_from_the_stack_with_no_layer": -0.146}, "r2SCAN": {"vacuum_step_hafnia_less_silica_eV": -0.849, "slab_gap_eV": 4.066, "highest_filled_state_shares": {"O": 0.94, "Si": 0.01, "Hf": 0.0, "Zr": 0.0, "Pr": 0.05}, "lowest_empty_state_shares": {"O": 0.4, "Si": 0.0, "Hf": 0.22, "Zr": 0.21, "Pr": 0.17}, "threshold_shift_V": -0.127, "largest_force_left_eV_per_angstrom": 0.058, "dopants": {"Pr": {"effective_coordination_number": 5.28, "oxygen_bond_angstrom": 2.399, "share_of_its_oxygens_on_Si": 0.48, "share_of_its_oxygens_on_Hf": 0.48}, "Zr": {"effective_coordination_number": 4.92, "oxygen_bond_angstrom": 2.058, "share_of_its_oxygens_on_Si": 0.36, "share_of_its_oxygens_on_Hf": 0.45}}, "Si_O_Si_bridges": 42, "oxygens_on_one_Si": 12, "O_O_bonds": 0}, "structure_from_the_learned_potentials": {"cell_angstrom": [10.5, 10.5, 30.0], "elements": "O O O O O O Si O Si Si Si O O O O O Si Si Si O O O O O O Si Si Si O O O Si O O O O Si O O O O Si O O O O Si Si O O Si Si O O Si O O O O O Si Si Si Si O O O Si O O O Si O O Hf O O Hf O Hf O O O Hf O Hf O O O O Hf O Hf Hf Hf Hf O O O O O O Hf O O O Hf O Hf O O O O Hf O O Hf Hf O O O Hf O O Hf O Hf O O O Hf Hf O O O Hf Hf O O O O Hf O O Zr O Pr O O O O Pr Zr O Pr O Pr O O O O Pr Pr O O", "tags": "101110011011010001010010011000100001011110010000100011110011111001010101211122122221221112212111211211222111121122221212211221122111221221112221111111111111111111111", "positions_angstrom": [[7.817, 2.271, 10.504], [5.072, 6.774, 6.737], [5.944, 5.993, 10.101], [3.815, 0.018, 13.288], [9.862, 6.143, 12.688], [7.881, 7.636, 6.4], [1.552, 8.604, 6.743], [6.246, 8.44, 11.265], [4.355, 5.715, 9.961], [4.148, 9.952, 6.575], [6.216, 8.051, 12.873], [3.592, 7.073, 10.443], [2.979, 3.093, 6.645], [6.316, 3.7, 12.505], [3.766, 5.393, 8.467], [9.77, 1.144, 8.832], [4.413, 2.364, 6.876], [9.317, 5.845, 17.772], [8.202, 1.289, 9.236], [4.114, 4.502, 10.998], [1.189, 4.68, 8.226], [5.832, 3.13, 6.568], [0.601, 0.206, 12.967], [2.469, 7.542, 7.607], [9.342, 5.638, 5.679], [2.155, 7.172, 11.182], [4.178, 0.883, 12.026], [9.357, 4.074, 6.126], [6.7, 7.83, 8.592], [0.802, 9.751, 7.606], [1.058, 6.69, 10.128], [0.252, 5.694, 9.087], [4.373, 0.968, 6.028], [9.897, 6.681, 8.087], [2.63, 5.498, 6.144], [8.28, 6.969, 10.678], [3.447, 0.871, 9.029], [7.634, 7.301, 13.142], [0.533, 10.04, 10.275], [8.156, 0.815, 12.801], [5.896, 5.776, 15.943], [7.42, 2.819, 6.848], [1.883, 1.278, 8.846], [4.093, 4.653, 13.659], [0.444, 3.66, 6.038], [4.423, 2.023, 8.464], [1.805, 4.212, 6.77], [0.62, 0.262, 8.845], [6.057, 9.075, 14.087], [3.784, 10.035, 8.168], [9.432, 7.019, 6.547], [6.34, 7.835, 7.014], [5.823, 0.827, 11.884], [9.864, 4.742, 10.033], [6.8, 7.383, 10.129], [3.924, 2.423, 12.459], [8.34, 2.939, 5.44], [7.462, 1.465, 7.781], [7.773, 6.306, 18.17], [3.606, 0.522, 10.584], [4.75, 3.807, 12.336], [8.94, 7.332, 12.161], [3.716, 6.256, 13.481], [3.541, 6.37, 7.192], [8.438, 3.956, 7.524], [7.697, 10.48, 10.106], [2.795, 9.296, 5.87], [7.358, 0.895, 11.434], [5.598, 9.187, 6.45], [9.65, 8.759, 12.064], [0.24, 7.899, 6.003], [0.52, 9.579, 11.813], [7.722, 3.042, 22.542], [1.06, 3.059, 19.168], [2.772, 3.999, 18.65], [0.602, 1.066, 15.728], [7.722, 10.044, 22.543], [3.884, 1.289, 23.039], [4.982, 6.995, 12.893], [1.218, 6.538, 24.134], [7.766, 1.291, 24.499], [10.25, 6.54, 22.74], [10.249, 3.04, 22.742], [5.748, 3.102, 20.702], [2.513, 4.788, 24.51], [1.218, 3.038, 24.135], [9.56, 1.676, 18.153], [7.455, 8.9, 17.279], [9.625, 9.602, 18.629], [7.765, 4.79, 24.497], [6.473, 3.037, 24.129], [9.872, 4.84, 20.865], [9.136, 4.789, 23.027], [10.37, 10.01, 20.442], [4.535, 6.578, 19.77], [8.142, 0.317, 17.624], [0.072, 1.288, 24.555], [2.753, 2.185, 17.412], [3.808, 7.743, 18.226], [5.326, 1.287, 24.56], [0.881, 8.167, 14.759], [4.683, 4.821, 20.918], [1.219, 10.037, 24.135], [0.072, 4.79, 24.556], [2.472, 6.542, 22.553], [2.37, 4.761, 16.854], [9.588, 3.111, 19.793], [4.659, 5.217, 18.178], [4.582, 1.325, 17.575], [10.248, 10.038, 22.744], [1.831, 8.602, 11.856], [4.714, 10.444, 16.108], [4.996, 10.038, 22.747], [6.472, 6.537, 24.128], [2.513, 1.292, 24.512], [5.325, 8.287, 24.56], [2.734, 9.205, 19.127], [9.136, 1.289, 23.027], [9.566, 6.093, 16.235], [2.471, 3.043, 22.552], [7.723, 6.542, 22.542], [0.647, 6.464, 20.59], [9.5, 1.317, 20.892], [2.513, 8.291, 24.509], [3.885, 8.288, 23.038], [7.32, 10.085, 19.57], [1.049, 1.224, 17.771], [5.326, 4.788, 24.56], [7.765, 8.29, 24.497], [5.045, 2.971, 16.085], [8.127, 8.109, 19.14], [5.667, 9.837, 20.589], [0.071, 8.287, 24.557], [4.997, 3.038, 22.747], [6.592, 1.566, 17.673], [6.473, 10.037, 24.129], [9.136, 8.288, 23.027], [1.487, 0.373, 19.637], [5.26, 1.235, 21.124], [7.45, 3.377, 19.747], [4.997, 6.537, 22.746], [3.884, 4.788, 23.039], [2.471, 10.044, 22.553], [10.155, 6.761, 18.828], [4.189, 4.81, 15.96], [9.732, 3.11, 13.627], [8.653, 4.231, 11.824], [6.247, 7.703, 19.875], [8.241, 0.796, 15.578], [3.375, 6.662, 14.993], [2.322, 5.69, 19.809], [5.563, 8.027, 16.422], [9.756, 1.295, 14.21], [4.012, 8.408, 20.836], [2.191, 9.842, 14.941], [9.298, 4.258, 18.056], [6.887, 4.054, 17.536], [9.251, 8.253, 20.907], [1.29, 8.387, 20.342], [4.54, 2.842, 19.096], [4.458, 10.352, 19.032], [6.085, 0.904, 14.516], [0.692, 6.067, 14.76], [2.379, 6.26, 12.553], [2.091, 9.955, 17.365]]}, "structure_after_r2SCAN": {"cell_angstrom": [10.5, 10.5, 30.0], "elements": "O O O O O O Si O Si Si Si O O O O O Si Si Si O O O O O O Si Si Si O O O Si O O O O Si O O O O Si O O O O Si Si O O Si Si O O Si O O O O O Si Si Si Si O O O Si O O O Si O O Hf O O Hf O Hf O O O Hf O Hf O O O O Hf O Hf Hf Hf Hf O O O O O O Hf O O O Hf O Hf O O O O Hf O O Hf Hf O O O Hf O O Hf O Hf O O O Hf Hf O O O Hf Hf O O O O Hf O O Zr O Pr O O O O Pr Zr O Pr O Pr O O O O Pr Pr O O", "tags": "101110011011010001010010011000100001011110010000100011110011111001010101211122122221221112212111211211222111121122221212211221122111221221112221111111111111111111111", "positions_angstrom": [[7.824, 2.24, 10.527], [5.072, 6.774, 6.737], [5.968, 5.965, 10.07], [3.821, -0.021, 13.26], [9.89, 6.097, 12.659], [7.881, 7.636, 6.4], [1.552, 8.604, 6.743], [6.251, 8.395, 11.264], [4.374, 5.711, 9.946], [4.148, 9.952, 6.575], [6.221, 7.944, 12.855], [3.626, 7.079, 10.42], [2.979, 3.093, 6.645], [6.3, 3.684, 12.422], [3.766, 5.393, 8.467], [9.77, 1.144, 8.832], [4.413, 2.364, 6.876], [9.151, 5.705, 17.578], [8.202, 1.289, 9.236], [4.104, 4.476, 10.941], [1.189, 4.68, 8.226], [5.832, 3.13, 6.568], [0.616, 0.204, 12.91], [2.469, 7.542, 7.607], [9.342, 5.638, 5.679], [2.177, 7.17, 11.138], [4.173, 0.837, 11.996], [9.357, 4.074, 6.126], [6.7, 7.83, 8.592], [0.802, 9.751, 7.606], [1.079, 6.7, 10.087], [0.252, 5.694, 9.087], [4.373, 0.968, 6.028], [9.897, 6.681, 8.087], [2.63, 5.498, 6.144], [8.305, 6.952, 10.653], [3.447, 0.871, 9.029], [7.652, 7.218, 13.103], [0.508, 10.01, 10.252], [8.134, 0.668, 12.761], [5.795, 5.609, 15.796], [7.42, 2.819, 6.848], [1.883, 1.278, 8.846], [4.033, 4.576, 13.57], [0.444, 3.66, 6.038], [4.423, 2.023, 8.464], [1.805, 4.212, 6.77], [0.62, 0.262, 8.845], [6.008, 8.929, 14.085], [3.784, 10.035, 8.168], [9.432, 7.019, 6.547], [6.34, 7.835, 7.014], [5.814, 0.784, 11.872], [9.864, 4.737, 10.01], [6.82, 7.356, 10.119], [3.906, 2.381, 12.372], [8.34, 2.939, 5.44], [7.462, 1.465, 7.781], [7.603, 6.185, 17.94], [3.606, 0.459, 10.561], [4.734, 3.762, 12.269], [8.969, 7.291, 12.141], [3.701, 6.188, 13.416], [3.541, 6.37, 7.192], [8.438, 3.956, 7.524], [7.666, 10.46, 10.052], [2.795, 9.296, 5.87], [7.342, 0.832, 11.408], [5.598, 9.187, 6.45], [9.666, 8.722, 12.056], [0.24, 7.899, 6.003], [0.531, 9.546, 11.79], [7.44, 2.916, 22.359], [0.919, 2.97, 18.997], [2.661, 3.901, 18.512], [0.552, 1.05, 15.63], [7.439, 9.917, 22.36], [3.601, 1.162, 22.856], [5.009, 6.862, 12.84], [0.936, 6.411, 23.951], [7.483, 1.164, 24.316], [9.968, 6.413, 22.557], [9.967, 2.913, 22.559], [5.612, 2.984, 20.582], [2.23, 4.662, 24.327], [0.936, 2.911, 23.952], [9.44, 1.548, 18.031], [7.354, 8.788, 17.099], [9.488, 9.464, 18.488], [7.483, 4.663, 24.314], [6.19, 2.91, 23.946], [9.696, 4.713, 20.699], [8.853, 4.662, 22.844], [10.203, 9.886, 20.299], [4.359, 6.467, 19.626], [8.034, 0.188, 17.491], [-0.21, 1.162, 24.372], [2.666, 2.1, 17.297], [3.642, 7.642, 18.079], [5.044, 1.161, 24.377], [0.855, 8.209, 14.639], [4.459, 4.681, 20.738], [0.936, 9.91, 23.952], [-0.211, 4.663, 24.373], [2.19, 6.415, 22.37], [2.264, 4.665, 16.712], [9.426, 2.986, 19.631], [4.531, 5.121, 18.019], [4.452, 1.176, 17.462], [9.966, 9.911, 22.56], [1.861, 8.601, 11.804], [4.564, 10.26, 16.02], [4.714, 9.911, 22.564], [6.19, 6.41, 23.945], [2.231, 1.165, 24.328], [5.043, 8.16, 24.377], [2.578, 9.098, 18.999], [8.853, 1.162, 22.844], [9.497, 5.968, 16.068], [2.188, 2.916, 22.369], [7.441, 6.415, 22.359], [0.46, 6.343, 20.43], [9.292, 1.189, 20.725], [2.231, 8.164, 24.326], [3.603, 8.161, 22.854], [7.165, 9.957, 19.394], [0.939, 1.168, 17.672], [5.043, 4.661, 24.377], [7.482, 8.163, 24.314], [4.942, 2.807, 15.9], [7.98, 7.969, 18.941], [5.542, 9.704, 20.453], [-0.211, 8.16, 24.374], [4.714, 2.911, 22.564], [6.467, 1.425, 17.46], [6.19, 9.91, 23.946], [8.854, 8.161, 22.844], [1.325, 0.266, 19.528], [5.182, 1.111, 20.974], [7.306, 3.259, 19.618], [4.715, 6.41, 22.562], [3.601, 4.661, 22.856], [2.188, 9.918, 22.37], [9.954, 6.618, 18.674], [4.097, 4.654, 15.83], [9.622, 3.04, 13.536], [8.622, 4.224, 11.822], [6.078, 7.585, 19.668], [8.192, 0.691, 15.472], [3.332, 6.579, 14.922], [2.144, 5.591, 19.639], [5.432, 7.858, 16.353], [9.698, 1.229, 14.132], [3.832, 8.285, 20.68], [2.156, 9.91, 14.878], [9.099, 4.118, 17.877], [6.705, 3.907, 17.42], [9.049, 8.131, 20.741], [1.106, 8.258, 20.176], [4.486, 2.743, 18.921], [4.307, 10.249, 18.937], [6.029, 0.755, 14.494], [0.72, 6.097, 14.706], [2.369, 6.23, 12.487], [1.992, 9.911, 17.256]]}, "notes_on_the_results": {"known_limit": "Where our DFT code holds a lanthanide's 4f shell in the core, it uses pslibrary's PAW files with an added f projector. That projector was set by agreement with VASP, so a repeat in VASP isn't wholly independent. "}, "run_times": ["melt and quench of 2 cells with the learned potential PET-MAD, 64 runs (165 atoms): 2,134 to 5,197 s each on 4 vCPUs (AMD EPYC, Intel Xeon).", "r²SCAN relaxation in our DFT code, 128 runs (165 atoms): 143 to 984 s each on 16 vCPUs (AMD EPYC, Intel Xeon).", "HSE06 single point in our DFT code, 4 runs (165 atoms): 661 to 1,002 s each on 16 vCPUs (AMD EPYC, Intel Xeon)."]}